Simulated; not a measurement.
{"formula": "Rb3Ac3PuO8", "space_group": "R-3m", "property": "refractive index and optical absorption", "method": {"name": "r²SCAN by independent particles, moved to HSE06's gap, without excitons, local fields, phonons or spin–orbit coupling", "program": "dft", "known_error": "We have no test on magnets, and in our tests on 54 other crystals with direct gaps over 1.2 eV, it missed the refractive index measured below the gap by 3% on average."}, "notes": ["Spin–orbit coupling, which is left out, splits a partly filled f shell, and may change the gap and this spectrum markedly.", "The onsets share the error of HSE06's gap. We have no test on such magnets, and in our tests on four magnetic dioxides of actinides HSE06 missed the measured gap by 0.3 eV on average.", "Coordinates of k are in the reciprocal axes of the conventional cell.", "The remaining notes are on the crystal's structure and ground state.", "A partly filled 5f shell has several states in r²SCAN, and a calculation can end in one that is up to 0.1 eV per atom above the lowest, with another gap and another ranking of the magnetic orders.", "r²SCAN puts the filled 5f levels of plutonium too high and the empty ones too low, so the real gap may be much wider than r²SCAN's, as it was by 1.5 to 2 eV in our tests of three dioxides.", "r²SCAN can choose the wrong magnetic order, or give one to a crystal that really has none."], "caution": "Some of these results are doubtful; see the notes after them.", "values": {"refractive_index_at_long_wavelengths": 1.78, "electronic_permittivity": 3.16, "refractive_index_at_589_nm": 1.81, "refractive_index_at_589_nm_by_polarisation": {"across c": 1.84, "along c": 1.73}, "birefringence_at_long_wavelengths": 0.104, "birefringence_at_589_nm": 0.116, "abbe_number": 37, "onset_of_direct_absorption_at_1_per_μm_eV": 3.32, "onset_above_band_gap_eV": 0.32, "onset_of_direct_absorption_at_10_per_μm_eV": 5.87, "direct_absorption_at_589_nm_per_μm": 0, "efficiency_of_an_ideal_solar_cell_0.5_μm_thick_by_direct_absorption_percent": 1.3}, "structure": {"cell": {"a": 7.581, "c": 19.786}, "sites": [["Rb", "9d", 0.5, 0, 0.5], ["Ac", "9e", 0.5, 0, 0], ["Pu", "3a", 0, 0, 0], ["O", "6c", 0, 0, 0.2716], ["O", "18h", 0.1508, 0.8492, 0.0564]], "relaxed_in": "r²SCAN", "starting_structure": "a calculated one from the Alexandria database"}, "ground_state": {"method": "r²SCAN", "program": "dft", "energy_above_hull_meV_per_atom": 36, "magnetic_order": "ferromagnetic", "kind_of_order_is_decided_in_this_method": false}, "notes_on_the_results": {"notes": ["Every transition is moved up by 1.92 eV, which makes the least direct gap 3.24 eV, as in HSE06. The band gap in HSE06 is 3.00 eV, and without phonons nothing is absorbed between the two.", "The transition across r²SCAN's least direct gap, at a point near k = (0, 0.39, 0.44), is forbidden or nearly so: its Kane energy 2|p|²/m is under 0.01 eV. No transition at that point up to 3.0 eV higher has a mean Kane energy of 1 eV.", "Some polarisation reaches 1 per μm at 3.28 eV, but from 4.15 to 4.35 eV none does, and only at 5.00 eV do they all. By axis, it is first reached at 3.31 eV across c and 4.94 eV along c. In between, the strongest absorption falls back to 0.06 per μm, at 3.68 eV.", "Up to 10 eV, the mean ε₂, smoothed by 0.1 eV, has peaks of 2.5 at 7.6 eV and 2.4 at 8.5 eV.", "Sunlight (AM1.5G) offers 1.8 mA/cm² above the band gap of 3.00 eV, of which a film 500 nm thick on a mirror, with no reflection at its front, absorbs 0.5 by direct transitions. With only the radiative loss of a perfect absorber with that gap, a film's efficiency would be 1.3%. That is as uncertain as the absorption near the edge.", "The shift exceeds the gap that it corrects, so the strength of the absorption near the edge is uncertain. Where that absorption is strong, the index is uncertain too, even at long wavelengths. In a magnet one shift for all transitions is crude, and those within an ion's own shell, which colour many such crystals, are missing. Its magnetic order, with its orbitals, has less symmetry than the given structure, and so adds to any difference between polarisations. Domains, or warmth, would average that part out. With Pu, spin–orbit coupling could lower the edge by anything from almost nothing to about 1.2 eV, and no value from this spectrum is corrected for that. If p, d or f levels of Pu form a band edge, spin–orbit coupling mixes them, which can brighten a weak or forbidden transition, though not one that parity forbids, and can shrink the spread between polarisations. r²SCAN misplaces the f levels of Pu, so the transitions from or to them are unreliable.", "The order of its spins splits polarisations that the given structure makes alike, so the spread of the onsets is unsure, and the birefringence may owe something to that order.", "A weaker band lies below the main absorption, and the onset at 1 per μm may be either's.", "The remaining notes are on the crystal's structure and ground state.", "The ground state's moments on plutonium are the spins alone, without the orbital moments that spin–orbit coupling brings. The real moments on plutonium, and their order, may be quite different, or they may vanish.", "The magnetic order is undecided, since the lowest states are too close to rank with confidence.", "The gap depends on the order: in r²SCAN and on the same k-points, another state, with opposed spins and no net moment, has a gap that is 0.11 eV wider.", "A distortion to a lower symmetry shifts atoms by up to 0.01 Å, which is averaged out in the structure that is given."]}, "run_times": {"this_property": ["HSE06 single point with band energies, 2 runs (15 atoms, 3×3×3 k-mesh, bands at 7 k-points, spin-polarised): 15 to 18 min each on 32 vCPUs (Intel Xeon).", "PBEsol+U single point, 2 runs (15 atoms, 2×2×2 k-mesh, spin-polarised): 32 to 33 s each on 4 vCPUs (Intel Xeon).", "PBEsol+U search for the lowest filling of the orbitals (15 atoms, 2×2×2 k-mesh, spin-polarised, light settings): 2.0 min on 4 vCPUs (Intel Xeon).", "r²SCAN single point with independent-particle optics, 2 runs (15 atoms, 5×5×5 k-mesh, spin-polarised): 89 s (1 k-point for the optics, 70 empty bands) and 19 min (110 empty bands, k·p interpolation between the k-points) on 16 vCPUs (Intel Xeon).", "Together these used 23 vCPU-hours."]}}